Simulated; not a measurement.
{"formula": "Rb3KCdCl6", "space_group": "R-3c", "property": "refractive index and optical absorption", "method": {"name": "r²SCAN+rVV10 by independent particles, moved to HSE06's gap, without excitons, local fields, phonons or spin–orbit coupling", "program": "dft", "known_error": "In our tests on 54 crystals with direct gaps over 1.2 eV, it missed the refractive index measured below the gap by 3% on average, while Abbe numbers were about a quarter too high, and absorption near the edge was often only half the measured."}, "notes": ["The onsets rest on HSE06's gap, which is too narrow in such halides, and leave out excitons, which lower a real edge and so take back part of that error. In our tests on five, that gap lay from 1.5 eV under the measured edge of absorption to 0.3 above it.", "The remaining notes are on the crystal's structure and ground state.", "The gap of a halide in r²SCAN+rVV10 is typically 25 to 35% too narrow, by our tests."], "values": {"refractive_index_at_long_wavelengths": 1.63, "electronic_permittivity": 2.67, "refractive_index_at_589_nm": 1.65, "refractive_index_at_589_nm_by_polarisation": {"across c": 1.65, "along c": 1.66}, "birefringence_at_long_wavelengths": 0.005, "birefringence_at_589_nm": 0.005, "abbe_number": 45, "onset_of_direct_absorption_at_1_per_μm_eV": 5.8, "onset_above_band_gap_eV": 0.26, "onset_of_direct_absorption_at_10_per_μm_eV": 6.23, "direct_absorption_at_589_nm_per_μm": 0, "efficiency_of_an_ideal_solar_cell_0.5_μm_thick_by_direct_absorption_percent": 0.0}, "structure": {"cell": {"a": 12.37, "c": 14.998}, "sites": [["Rb", "18e", 0.3755, 0, 0.25], ["K", "6a", 0, 0, 0.25], ["Cd", "6b", 0, 0, 0], ["Cl", "36f", 0.0269, 0.1855, 0.3964]], "relaxed_in": "r²SCAN+rVV10", "starting_structure": "a calculated one from the Materials Project"}, "ground_state": {"method": "r²SCAN+rVV10", "program": "dft", "energy_above_hull_meV_per_atom": 0, "magnetic_order": "none"}, "notes_on_the_results": {"notes": ["Every transition is moved up by 0.81 eV, which makes the least direct gap 5.65 eV, as in HSE06. The band gap in HSE06 is 5.54 eV, and without phonons nothing is absorbed between the two.", "The transition across r²SCAN+rVV10's least direct gap, at Γ, is forbidden or nearly so: its Kane energy 2|p|²/m is under 0.01 eV. The first transition at that point whose mean Kane energy is 1 eV or more lies 0.14 eV higher.", "Some polarisation reaches 1 per μm at 5.79 eV, and at 5.88 eV all of them do, a spread of 0.09 eV. By axis, it is first reached at 5.79 eV across c and 5.88 eV along c.", "Up to 13 eV, the mean ε₂, smoothed by 0.1 eV, has peaks of 1.2 at 6.6 eV, 3.2 at 8.0 eV, 3.3 at 9.0 eV and 3.1 at 11.4 eV."]}, "run_times": {"this_property": ["HSE06 single point with band energies (22 atoms, 3×3×3 k-mesh, bands at 3 k-points): 37 s on 32 vCPUs (Intel Xeon).", "r²SCAN+rVV10 single point with independent-particle optics (22 atoms, 32 k-points, 214 bands, k·p interpolation between the k-points): 2.2 min on 4 vCPUs (Intel Xeon).", "r²SCAN+rVV10 single point with independent-particle optics (22 atoms, 32 k-points, 1 k-point for the optics, 64 empty bands): 58 s on 4 vCPUs (Intel Xeon).", "Together these used 32 vCPU-minutes."]}}